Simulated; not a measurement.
{"formula": "Cs3Na2UCl9", "space_group": "P-3m1", "property": "effective masses", "method": {"name": "r²SCAN+U without spin–orbit coupling or phonons, as the bare bands' conductivity masses, averaged over each edge's carriers at 300 K", "program": "The DFT code and BoltzTraP2 26.3.1"}, "notes": ["A carrier's mass is the harmonic mean over directions.", "The distance to the next band is the least at one k-point, among the states within 0.1 eV of the edge.", "The masses are averaged over magnetic domains.", "A density-of-states mass is that of one band with both spins which would hold as many carriers.", "The moments are held in their order, which a real crystal may have lost at 300 K. Another order, even of nearly the same energy, can halve or double a heavy mass.", "Values are capped at 50 mₑ. A heavier mass is only rough, and the interpolation's noise can make it far too light.", "These masses can depend strongly on the U, and with the same U two codes differed by a quarter in one of our tests. Real carriers in such a crystal may hop as small polarons, which are left out.", "In reality an actinide's 5f bands are much changed by spin–orbit coupling and by correlation, which are left out, so the figures for any edge that is made of them are only a rough guide.", "The remaining notes are on the crystal's structure and ground state.", "The ground state's moments on uranium are the spins alone, without the orbital moments that spin–orbit coupling brings. The real moments on uranium, and their order, may be quite different, or they may vanish.", "In our tests on UO₂, CeO₂ and CeF₃, the gap in r²SCAN+U was about 1 to 3 eV too narrow (against the measured gaps in Chen and Kaltsoyannis, J. Phys. Chem. C 126, 11426, 2022; Lukens et al., Chemical Science, 2023; and Itoh et al., Journal of Luminescence, 2009).", "With spin–orbit coupling a gap in r²SCAN+U is usually too narrow, so it needn't be nearer the real one than the gap without.", "r²SCAN+U can choose the wrong magnetic order, or give one to a crystal that really has none."], "caution": "Some of these results are doubtful; see the notes after them.", "structure": {"cell": {"a": 7.661, "c": 9.554}, "sites": [["Cs", "1a", 0, 0, 0], ["Cs", "2d", "1/3", "2/3", 0.2784], ["Na", "2d", "1/3", "2/3", 0.8507], ["U", "1b", 0, 0, 0.5], ["Cl", "3e", 0.5, 0, 0], ["Cl", "6i", 0.1625, 0.8375, 0.6577]], "relaxed_in": "r²SCAN+U (U = 1 eV on uranium)", "starting_structure": "a calculated one from the Alexandria database"}, "values": {"electron_mass_mₑ": 29, "electron_masses_by_direction_mₑ": {"in the ab plane": 21, "along c": "over 50"}, "electron_density_of_states_mass_mₑ": 11, "effective_density_of_conduction_states_at_300_K_per_cm3": 8.8e+20, "conduction_bottom_at": "M", "distance_to_the_next_conduction_band_of_its_spin_eV": 0.0, "distance_to_the_conduction_bottom_of_the_other_spin_eV": 0.91, "hole_mass_mₑ": 27, "hole_masses_by_direction_mₑ": {"in the ab plane": 20, "along c": "over 50"}, "hole_density_of_states_mass_mₑ": 9.4, "effective_density_of_valence_states_at_300_K_per_cm3": 7.2e+20, "valence_top_at": "L", "distance_to_the_next_valence_band_of_its_spin_eV": 0.0, "distance_to_the_valence_top_of_the_other_spin_eV": 0.08}, "ground_state": {"method": "r²SCAN+U", "program": "dft", "energy_above_hull_meV_per_atom": 25, "magnetic_order": "ferromagnetic", "kind_of_order_is_decided_in_this_method": false}, "notes_on_the_results": {"notes": ["Electrons, whose edge lies at M: 20.9 mₑ in the ab plane and 150 along c, with a harmonic mean of 29.3. Their density-of-states mass, that of one band with both spins which would hold as many carriers as all their valleys do, is 10.7 mₑ. At the edge's own wavevector, the next band of its spin lies 0.07 eV higher. Among the states within 0.1 eV of the edge, that vertical distance falls to zero. The other spin's edge lies about 0.91 eV higher.", "Holes, whose edge lies at L: 19.5 mₑ in the ab plane and 110 along c, with a harmonic mean of 26.8. Their density-of-states mass, that of one band with both spins which would hold as many carriers as all their valleys do, is 9.38 mₑ. At the edge's own wavevector, the next band of its spin lies 0.11 eV lower. Among the states within 0.1 eV of the edge, that vertical distance falls to zero. The other spin's edge lies about 0.08 eV lower.", "HSE06 puts the valence top at Γ, so the holes' masses may differ from these.", "The gap of these bands, 1.87 eV, is well under HSE06's, 3.20, so their edges may be other states than the real ones, or have other shapes.", "The remaining notes are on the crystal's structure and ground state.", "The magnetic order is undecided, since the lowest states are too close to rank with confidence. The spins lie 7.7 Å or more apart and hardly couple, so they would be paramagnetic at all but the lowest temperatures.", "The gap depends on the order: in r²SCAN+U and on the same k-points, another state, with opposed spins and no net moment, has a gap that is 0.05 eV wider.", "An order of the f orbitals shifts atoms by up to 0.01 Å, which is averaged out in the structure that is given."], "on_the_method": {"known_error": "We have no test on magnets or on bands as narrow as its electrons' and holes', whose masses depend strongly on the functional and the U, and whose real carriers often hop as small polarons."}}, "run_times": {"this_property": ["r²SCAN+U single point with band energies, 5 runs (15 atoms, 128 k-points, spin-polarised): from 48 s (bands at 40 k-points) to 2.1 min (bands at 320 k-points) on 16 vCPUs, summing to 7.2 min.", "BoltzTraP2, band interpolation and Boltzmann transport (15 atoms, 10 bands, 318 irreducible k-points): 4 s on 4 vCPUs (AMD EPYC).", "Together these used 1.9 vCPU-hours."]}}